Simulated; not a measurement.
{"formula": "Ti2Nb", "space_group": "Pmmn", "property": "Bader charges", "method": {"name": "r²SCAN, with Bader's analysis of the density", "program": "our DFT code", "known_error": "In our tests on over 100 crystals, our DFT code's and VASP's mean charges of an element differed by 0.01 e in the median, and by about 0.3 e at most, in perchlorates, where our DFT code's match a calculation with all the electrons."}, "notes": ["Sites are numbered by element in the order of the structure's list, and are given only where an element's atoms differ by 0.05 e or more.", "A Bader charge is not an oxidation state: in a salt it's usually smaller, and in an alloy it also counts how the atoms share the space.", "Our own script averages the atoms' charges, and gives any maximum of the density on a bond between two like atoms of a non-metal or metalloid to those atoms.", "Electrons between the atoms, as in an electride, count as an atom's unless the density has a maximum there."], "caution": "The crystal's structure or ground state is in some doubt; see the notes after the results.", "values": {"mean_charges_e": {"Ti": 0.55, "Nb": -1.1}, "charges_of_unlike_sites_e": {"Ti1": 0.59, "Ti2": 0.65, "Ti3": 0.48}, "mean_basin_volumes_Å3": {"Ti": 14.1, "Nb": 24.5}}, "structure": {"origin_choice": 2, "cell": {"a": 4.691, "b": 8.348, "c": 5.384}, "sites": [["Ti", "2a", 0.25, 0.25, 0.1128], ["Ti", "2b", 0.25, 0.75, 0.6215], ["Ti", "4e", 0.25, 0.085, 0.5969], ["Nb", "4e", 0.25, 0.5813, 0.1309]], "relaxed_in": "r²SCAN", "starting_structure": "a calculated one from the Open Quantum Materials Database"}, "ground_state": {"method": "r²SCAN", "program": "our DFT code", "energy_above_hull_meV_per_atom": 83, "magnetic_order": "antiferromagnetic", "kind_of_order_is_decided_in_this_method": false}, "notes_on_the_results": {"notes": ["The remaining notes are on the crystal's structure and ground state.", "Another structure of this formula, one from OQMD in space group P2_1/m, lies 22 meV per atom below the crystal.", "The magnetic order is undecided, since the lowest states are too close to rank with confidence. DFT often gives a metal weak moments that the real one lacks, so this one's may not be real."]}, "run_times": {"this_property": ["Our DFT code, r²SCAN single point with Bader charges (24 atoms, 216 k-points, spin-polarised): 3.7 min on 16 vCPUs (Intel Xeon)."]}}